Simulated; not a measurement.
{"formula": "Pt3Si", "space_group": "C2/m", "property": "phonon-limited electrical resistivity", "method": {"name": "Harmonic phonons and their coupling to the electrons by linear response in r²SCAN, without spin–orbit coupling, and then the Boltzmann equation, whose result our own script scales to the converged plasma energy", "program": "dft", "known_error": "In our tests it gave 0.35 to 1.6 times the measured resistivities of 37 compounds, and typically 0.85 times."}, "notes": ["The mesh of phonons stands for a supercell 11 Å wide. The electrons' smearing of 0.4 eV, with which the phonons were calculated, can hide a weak charge-density wave. For the sums over the Fermi surface, the phonons and their coupling were interpolated onto a much denser mesh.", "The resistivity that is given without an axis is the inverse of the conductivity's mean over directions, the mean free path is a mean too, and the plasma energy a root mean square.", "The wire is a square one along the best of three directions at right angles, whose walls scatter every electron diffusely. Wires in other directions may differ: in our two tests on cubic metals, they gave up to 7% more in NiAl, and about twice as much in ReO₃.", "Spin–orbit coupling is left out, which may matter with Pt.", "In our tests on 20 superconductors, λ in r²SCAN was typically 1.5 times the value inferred from experiment."], "caution": "Some of these results are doubtful; see the notes after them.", "structure": {"cell": {"a": 7.685, "b": 7.859, "c": 5.39, "beta": 132.98}, "sites": [["Pt", "4g", 0, 0.1827, 0], ["Pt", "4h", 0, 0.2741, 0.5], ["Pt", "4i", 0.2848, 0, 0.6418], ["Si", "4i", 0.2879, 0, 0.0794]], "relaxed_in": "r²SCAN", "starting_structure": "a calculated one from the Materials Project"}, "values": {"resistivity_300K_microohm_cm": 28, "principal_resistivity_300K_microohm_cm": [22, 28, 38], "directions_of_principal_resistivity": ["at 21° to c", "along b", "at 22° to a"], "resistivity_rise_300K_percent_per_K": 0.35, "resistivity_77K_microohm_cm": 5.5, "resistivity_of_8nm_wire_along_best_of_three_axes_300K_microohm_cm": 68, "current_weighted_mean_free_path_300K_nm": 16, "drude_lifetime_300K_fs": 33, "electronic_thermal_conductivity_by_wiedemann_franz_300K_W_per_m_K": 26, "plasma_energy_eV": 2.3, "principal_plasma_energy_eV": [2.0, 2.3, 2.6], "directions_of_principal_plasma_energy": ["at 22° to a", "along b", "at 21° to c"], "root_mean_square_fermi_speed_1e6_m_per_s": 0.45, "states_of_both_spins_at_fermi_level_per_eV_per_atom": 0.15, "electron_phonon_coupling_lambda": 0.13, "transport_electron_phonon_coupling": 0.13, "phonon_energy_below_which_half_of_the_transport_coupling_lies_meV": 11, "phonon_energy_below_which_half_of_the_resistivity_at_77K_lies_meV": 10}, "ground_state": {"method": "r²SCAN", "program": "dft", "energy_above_hull_meV_per_atom": 72, "magnetic_order": "none"}, "notes_on_the_results": {"notes": ["The density of states is averaged over much less than 0.1 eV, and a mean over that range differs from it.", "In μΩ cm, the resistivity is 1207 times the transport coupling, λ_tr, over the square of the plasma energy in eV, times 0.97 for how fully 300 K excites the phonons, and times 1.01 for the rest: the current favours the states that scatter least, and the bands change within kT of the Fermi level. The rise with temperature and the value at 77 K are by Ziman's formula, which at 77 K lay 10 to 80% above the full Boltzmann equation in our tests.", "The mean free path isn't scaled to the converged plasma energy, and its convergence with the mesh for the Fermi surface wasn't checked. With an eighth of the points on the mesh for the Fermi surface, the resistivity comes out 2% lower, and changes by up to 2% along single directions, and the wire's differs by under 1%. The full mesh's density of states is within 3% of the converged one. The phonons' own mesh wasn't refined. At q = (0, 0, 0.5), q = (0.5, 0.5, −0.5) and q = (1, 0, −0.5) in the reciprocal axes of the cell that is given, where a distortion would double the primitive cell, the phonons are merely interpolated, so an instability there could be missed."]}, "run_times": {"this_property": ["r²SCAN single point (8 atoms, 75 k-points): 7 s on 4 vCPUs (AMD EPYC).", "r²SCAN single point (8 atoms, 9×9×9 k-mesh): 11 s on 16 vCPUs (AMD EPYC).", "r²SCAN relaxation (8 atoms, 7×7×7 k-mesh, 3 steps): 6 s on 16 vCPUs (AMD EPYC).", "r²SCAN DFPT electron–phonon coupling with its ground state, Boltzmann resistivity and Eliashberg equations (8 atoms, 324 k-points, 12-point q-mesh, 6,144-point fine k- and q-mesh): 35 min on 60 vCPUs (Intel Xeon).", "Together these used 35 vCPU-hours."]}}